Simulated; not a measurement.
{"formula": "BaYSn2", "space_group": "P4/mmm", "property": "optical response and colour of a metal", "method": {"name": "r²SCAN", "program": "dft", "known_error": "In our tests on 21 metals, its reflectance near 633 nm missed the measured one by 4 percentage points in the median, but by 19 to 28 in copper, TiN and AuAl₂, and in an earlier test by 38 in VN."}, "notes": ["The spectrum is that of independent particles, without local fields or spin–orbit coupling. The free electrons' damping isn't calculated, but taken as 0.1 eV. The transitions between bands are smeared by 0.1 eV, and their lifetimes, which would smooth peaks and dips, are left out.", "A reflectance is a flat surface's at normal incidence, and the colour is that of its mirror reflection in daylight. They and ε are means over polarisations. The film is free-standing and has that mean ε, and the sunlight is AM1.5G. The sphere is far smaller than the wavelength, and a value for a range is a mean over photon energy. The dip is the lowest clear local minimum from 390 to 750 nm, and its place is only rough.", "The lowest plasmon is taken as the first energy at which ε₁ rises through zero with an ε₂ under 2, or under 5 if that zero is sharp. The strongest peak of energy loss can lie far higher. Over 8 eV ε₁ often grazes zero, so the plasmon can be many eV wide, and another zero could have counted. Its energy hasn't been tested against measurement."], "values": {"unscreened_plasma_energy_of_free_electrons_eV": 3.45, "least_unscreened_plasma_energy_over_polarisations_eV": 3.06, "polarisation_of_plasmon_and_onset": "across c", "lowest_plasmon_eV": 11.6, "interband_onset_eV": null, "reflectance_percent": {"450 nm": 49, "550 nm": 43, "633 nm": 45, "650 nm": 45}, "permittivity_at_633_nm": {"ε1": 6.4, "ε2": 17}, "dip_in_reflectance": {"wavelength_nm": 540, "reflectance_percent": 43}, "interband_ε2": {"0.5 eV": 41, "0.75 eV": 26, "1 eV": 18, "1.25 eV": 14, "1.5 eV": 12, "2 eV": 18, "3 eV": 12, "5 eV": 7.0}, "colour_CIELAB": {"L*": 73, "a*": 3, "b*": -4, "C*": 5}, "sunlight_absorbed_by_an_opaque_piece_percent": 49, "daylight_through_a_10_nm_film_percent": 28, "width_of_hyperbolic_range_eV": 0.0, "absorption_of_a_small_sphere_in_water_um2_per_um3": {"400 to 700 nm": 17, "700 to 1350 nm": 7.9}, "mean_interband_ε2_from_800_to_2500_nm": 20}, "structure": {"cell": {"a": 4.124, "c": 7.547}, "sites": [["Ba", "1a", 0, 0, 0], ["Y", "1b", 0, 0, 0.5], ["Sn", "2h", 0.5, 0.5, 0.305]], "relaxed_in": "r²SCAN", "starting_structure": "a calculated one from the Alexandria database"}, "ground_state": {"method": "r²SCAN", "program": "dft", "energy_above_hull_meV_per_atom": 108, "magnetic_order": "none"}, "notes_on_the_results": {"notes": ["The free electrons' plasma energy is 3.45 eV (3.6 across c and 3.1 along c). The plasmon is given for light polarised across c, where the crystal conducts best. That polarisation's ε₁ first rises through zero at 1.78 eV, but with an ε₂ of 10 that is too damped to count as a plasmon. The lowest zero that is sharp, or has little loss, is the plasmon at 11.60 eV.", "Up to 8 eV, the mean ε₂ of the transitions between bands has a local peak of 18 at 2.0 eV. For light polarised across c, the ε₂ of the transitions between bands is already over 1 at 0.3 eV, the lowest energy that is looked at, so no onset is given. A clear window, in which it stays under 1 just above the plasmon, is looked for only where the plasmon lies under 5 eV.", "At 633 nm, by axis, ε is 1.4 + 10i across c and 16 + 31i along c. Depending on the polarisation, it reflects 40% across c and 56% along c, a contrast of 16 points.", "The absorption of a small sphere of it in water has no strong, clear peak between 0.5 and 5 eV, but rises to 73 μm² per μm³ by 5 eV. The sphere's plasmon needs ε₁ near −3.5 and a small ε₂.", "From 0.65 eV to 1.78 eV, ε₁ is negative for one polarisation and positive for another, and that is the widest of several such stretches. But to count as hyperbolic it has to be larger in size than ε₂ in both, and no such range is 0.05 eV wide. Within that stretch it comes nearest at 0.88 eV, where ε is −19 + 27i across c and 9.6 + 14i along c."]}, "run_times": {"this_property": ["r²SCAN single point with independent-particle optics (4 atoms, 486 k-points, 71 bands, k·p interpolation between the k-points): 31 s on 4 vCPUs (AMD EPYC)."]}}